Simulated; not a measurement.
{"formula": "Ti4C2ON", "space_group": "P2/m", "property": "plasma frequency and Fermi velocity", "method": {"name": "r²SCAN", "program": "The DFT code and BoltzTraP2 26.3.1", "known_error": "In our tests on 28 metals, its plasma frequencies missed the measured ones by 13% in the median and were mostly too high, most of all in the magnets Fe and FeSn, at 1.7 and 2.6 times the measured."}, "notes": ["BoltzTraP2 interpolated the bands from 5187 irreducible k-points. The sums over the Fermi surface are at 300 K, without spin–orbit coupling. The plasma frequency is Drude's, unscreened. All electrons are taken to have one mean free path λ, which isn't calculated. Correlations that make electrons heavier are left out."], "values": {"plasma_frequency_eV": 5.25, "rms_fermi_velocity_1e5_m_per_s": 5.44, "resistivity_times_mean_free_path_1e-16_ohm_m2": 10.2, "lowest_plasma_frequency_eV": 4.3, "highest_plasma_frequency_eV": 5.8, "resistivity_times_mean_free_path_along_best_axis_1e-16_ohm_m2": 8.54, "resistivity_times_mean_free_path_along_worst_axis_1e-16_ohm_m2": 14.5}, "structure": {"cell": {"a": 5.247, "b": 3.019, "c": 5.285, "beta": 109.31}, "sites": [["Ti", "2m", 0.2619, 0, 0.7649], ["Ti", "2n", 0.2547, 0.5, 0.2413], ["C", "1a", 0, 0, 0], ["C", "1e", 0.5, 0.5, 0], ["O", "1f", 0, 0.5, 0.5], ["N", "1g", 0.5, 0, 0.5]], "relaxed_in": "r²SCAN", "starting_structure": "a calculated one from the Alexandria database"}, "ground_state": {"method": "r²SCAN", "program": "dft", "energy_above_hull_meV_per_atom": 9, "magnetic_order": "none"}, "notes_on_the_results": {"notes": ["The plasma frequency is 5.80 eV along b, 5.52 at 13° from a and 4.30 at 13° from the normal to the ab plane, with a root mean square of 5.25. On their own k-mesh, these sums have 0.35 states per eV and atom at the Fermi level.", "The resistivity times λ is 8.54 × 10⁻¹⁶ Ω m² along b, 9.27 at 14° from a and 14.5 at 14° from the normal to the ab plane, with a harmonic mean of 10.2."]}, "run_times": {"this_property": ["r²SCAN single point with band energies, 8 runs (8 atoms, 560 k-points): from 9 s (bands at 708 k-points) to 17 s (bands at 2,593 k-points) on 16 vCPUs (AMD EPYC), summing to 94 s.", "BoltzTraP2, band interpolation and Boltzmann transport, 3 runs (8 atoms, 4 bands): from 5 s (275 irreducible k-points) to 12 s (1,808 irreducible k-points) on 4 vCPUs (AMD EPYC), summing to 22 s.", "BoltzTraP2, band interpolation and Boltzmann transport (8 atoms, 4 bands, 5,187 irreducible k-points): 55 s on 32 vCPUs (AMD EPYC).", "Together these used 56 vCPU-minutes."]}}